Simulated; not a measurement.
{"property": "capture of carriers at a defect's level", "host": "β-Ga₂O₃", "formula": "Ga2O3", "space_group": "C2/m", "defect": "S on a site of O next to Zn on a site of Ga", "symbol": "S_O–Zn_Ga", "level": "(0/-1)", "lies_on": "site 1 of Ga's 2 kinds (4 O at a mean 1.84 Å in the crystal) and site 1 of O's 3 kinds (3 Ga at a mean 1.91 Å in the crystal)", "series": ["Capture at the levels of S_O–Zn_Ga in β-Ga₂O₃", "Capture at the (0/-1) level of S_O in β-Ga₂O₃, alone and with a neighbouring defect", "Capture at the (0/-1) level of Zn_Ga in β-Ga₂O₃, alone and with a neighbouring defect"], "method": "Every value is calculated by DFT, and not measured, in our plane-wave PAW DFT code. Each is under its method's name: the screened hybrid HSE06; DD-r²SCAN, which is r²SCAN with a share of 1/ε∞ = 0.265 of unscreened exact exchange; the middle-range hybrid HISS; or plain r²SCAN, whose gap is too narrow. The cell has 170 sites, on r²SCAN's lattice, with one mean-value k-point and smooth cutoffs centred on 510 eV (HSE06 and HISS) and 540 eV (DD-r²SCAN and r²SCAN). Each charge's start came from a search of many sites, shapes and spins in r²SCAN and HSE06, on an earlier build. HSE06 relaxed those starts. To find two states that a downhill path joins, one charge's structure is then given the other charge and relaxed. Each method relaxed both states at those spins, and followed each along the line through the minima, with closed shells kept unpolarised. Lower electronic states were searched for at both minima's structures, and not at the other points. The points take a looser SCF tolerance than the default, which moved a test's energy by under 0.2 meV. Where the carrier leaves its orbital on the defect, the difference of the two curves is extended as a straight line. Levels have Kumagai and Oba's correction (Phys. Rev. B 89, 195205), and count from that method's own band edges. The ions beyond the cell are added, as a second vibration that a point charge displaces, to the relaxation energies, Huang–Rhys factors, light, barriers and cross-sections. Cross-sections follow Alkauskas, Yan and Van de Walle (Phys. Rev. B 90, 075202), on each method's anharmonic curves. All take HSE06's electron–phonon coupling with the bands within 26 meV of the edge, uncorrected for the cell's charge, and a point charge's Sommerfeld factor at HSE06's harmonic mean mass. That analysis is by our own code. There is no spin–orbit coupling, dispersion term, vibrational entropy or narrowing of the gap by vibrations.", "lab_check": {"result": "This kind missed most of the marks that were set before it was compared with measurements. Only its levels passed. The figures are HSE06's, mostly for Si, Ge and GaN, and no gate oxide or silicon nitride was checked.", "levels": "Passed in HSE06 and DD-r²SCAN, and missed in the other two. 55 of 57 were found, and missed by 0.13 eV on average (10% of the gap), and by up to 0.67. DD-r²SCAN's missed by 0.13, HISS's by 0.18 and r²SCAN's by 0.28. Differences within a host missed by 0.14 eV, which is 90% of their mean size, though those over 0.2 eV had the right sign in 93% of pairs. The only three in oxides (Ga₂O₃ and ZnO) were all about 0.4 eV too shallow (34 to 71% of their depth). HSE06's gaps of GaN and AlN are 8% too narrow, and the other hybrids' 5 to 16% too wide. Oxides' gaps may be further off.", "relaxation_energies": "Missed. 20 were too large by 0.17 eV on average (53% of the measured mean), as an offset and not a factor, and the other hybrids' were larger still. In GaN about 0.07 eV of that comes from how the measured ones are defined. Changes within a host were good to 28%, and those over 0.1 eV had the right sign in 96% of pairs. Ten phonon energies were 37% too low, largely as they leave out the ions beyond the cell.", "light": "Missed. All 16 energies were too low, by 0.45 eV on average (17%; DD-r²SCAN's missed by 12% and HISS's by 11%) and by up to 1.3 in ZnO, though changes over 0.2 eV within a host all had the right sign. Ten widths in GaN were within 11% on average, but their order was unreliable.", "cross_sections": "Missed badly. 30 of 44 got a value. The 16 that release under three times their relaxation energy were off by a median factor of 10, and by up to 10⁵. The other 14 were off by a median factor of about 6,000, and by up to 10¹⁰ or more, nearly all too low, as were all 7 at attractive centres.", "barriers": "Missed. The cross-sections' own had a value for only 11, which missed by 0.02 eV on average, or as much as their size. Of the 16 classical barriers on the curves, 8 were under 0.1 eV, and the rest were 0.12 to 2.3 eV. So a high barrier or a small cross-section here doesn't show that the real capture is slow."}, "known_error": "A random sample, of 69 levels of 25 defects, was repeated in HSE06 in a cell about twice as large, at one k-point. In gaps over 2 eV the levels moved by 0.3% of the gap on average, the relaxation energies by 1.5% of their mean and the barriers by 5% of theirs. In narrower gaps those were 1.3%, 7% and 27%, the last mostly in a few cases. Cross-sections typically moved under twofold, but at worst by over 10⁵ (in Ge). By the later, fuller set of those repeats, about one in nine distances between the minima, and one in seven Huang–Rhys factors, moved by 10% or more. Searching 26 crossings in all coordinates changed their barriers by about 20% of their mean, and lowered 5 by over 0.1 eV. In a small cell, VASP's HSE06 repeated 172 sums of the two relaxation energies to 0.3% of their mean in the wider gaps, and to 0.5% in the narrower. In one more it ended in another electronic state, and was 55% higher. A barrier that rests on an extended curve is rough. Searching 61 defects again, with three times the random moves, found a lower state at 7 of their 183 stable charges (4%).", "definitions": "Q is the mass-weighted distance along the straight line from the higher charge's minimum (x = 0) to the lower's (x = 1). A charge's relaxation energy is its energy at the other's structure above its own minimum. Its phonon energy is from the cell's curvature along Q about that minimum, and its Huang–Rhys factor counts the phonons in its relaxation. A barrier on the curves is the least classical energy at which the two states meet, with the carrier at its band's edge. Tunnelling or a crossing off the line can make a real activation energy far lower, and a repulsive centre's field adds to it. Marcus's is (released − λ)²/4λ, for the mean relaxation energy λ, where the two are within twofold. A capture is inverted if it releases more than the final charge's relaxation energy. Light's energies are vertical ones, between the level and that band's edge. They're given where they lie in the gap and both charges keep the carrier on the defect, and don't show that it glows. A width is at half height, for a Gaussian. It takes one vibration along the line for all those in the cell, and so is narrower than they would give wherever soft and stiff ones both take part. A cross-section is for direct capture by many phonons alone, into one final structure, and is the coefficient over √(3kT/m), with the density-of-states mass. It leaves out capture through excited or hydrogen-like states, other vibrations, Auger capture and light, so a real one can be far larger. The carrier is taken to be in its band, though many oxides trap holes by themselves. A host's atom between the sites, with an empty site beside it, has sometimes just swung aside by about 1 Å, with its bonds whole. A small v is a vacancy.", "notes_with_values_in_HSE06_unless_they_name_another_method": ["In this host HSE06 traps a hole with no defect, about 0.24 eV from its band's edge. So a defect binds one only by as much as its level is deeper than that.", "Some of these results are doubtful; see the notes after them."], "band_gap_eV": {"HSE06": 4.21, "DD-r²SCAN": 5.54, "HISS": 5.39, "r²SCAN": 3.02}, "level_above_valence_band_eV": {"HSE06": 1.7, "DD-r²SCAN": 2.43, "HISS": 2.31, "r²SCAN": 1.01}, "distance_between_the_minima_u½Å": {"HSE06": 3.39, "DD-r²SCAN": 3.41, "HISS": 3.37, "r²SCAN": 2.98}, "longest_move_of_an_atom_Å": {"HSE06": 0.3, "DD-r²SCAN": 0.3, "HISS": 0.3, "r²SCAN": 0.25}, "part_of_each_relaxation_energy_from_ions_beyond_the_cell_eV": 0.3, "states": [{"charge": 0, "net_spin_μB": 1, "structure_in_HSE06": "One S lies 0.31 Å from a 3-fold site of O, with 1 Zn at 2.31 Å, 2 Ga at 2.32 Å and 5 O at 2.89 to 2.96 Å. One Zn lies 0.65 Å from a 4-fold site of Ga, with 3 O at 1.87 to 1.89 Å and 1 S at 2.31 Å. Those two atoms are 2.31 Å apart.", "relaxation_energy_eV": {"HSE06": 0.95, "DD-r²SCAN": 1.05, "HISS": 1.1, "r²SCAN": 0.74}, "phonon_energy_meV": {"HSE06": 22, "DD-r²SCAN": 24, "HISS": 25, "r²SCAN": 22}, "Huang_Rhys_factor": {"HSE06": 33.0, "DD-r²SCAN": 36.0, "HISS": 36.0, "r²SCAN": 24.0}}, {"charge": -1, "net_spin_μB": 0, "structure_in_HSE06": "One S lies 0.43 Å from a 3-fold site of O, with 1 Zn at 2.23 Å, 3 Ga at 2.25 to 2.91 Å and 5 O at 2.85 to 2.90 Å. One Zn lies 0.35 Å from a 4-fold site of Ga, with 3 O at 1.89 to 1.94 Å and 1 S at 2.23 Å. Those two atoms are 2.23 Å apart.", "relaxation_energy_eV": {"HSE06": 1.06, "DD-r²SCAN": 1.13, "HISS": 1.16, "r²SCAN": 0.9}, "phonon_energy_meV": {"HSE06": 25, "DD-r²SCAN": 25, "HISS": 26, "r²SCAN": 25}, "Huang_Rhys_factor": {"HSE06": 35.0, "DD-r²SCAN": 37.0, "HISS": 37.0, "r²SCAN": 28.0}}], "electron_capture": {"reaction": "S_O–Zn_Ga(0) + e⁻ → S_O–Zn_Ga(-1)", "centre": "neutral", "energy_released_eV": {"HSE06": 2.51, "DD-r²SCAN": 3.12, "HISS": 3.08, "r²SCAN": 2.01}, "Marcus's_barrier_eV": {"HSE06": 0.56, "DD-r²SCAN": 0.94, "HISS": 0.84, "r²SCAN": 0.43}, "emitted_light_eV": {"HSE06": 1.45, "DD-r²SCAN": 1.99, "HISS": 1.91, "r²SCAN": 1.11}, "its_width_at_0_K_eV": {"HSE06": 0.48, "DD-r²SCAN": 0.49, "HISS": 0.5, "r²SCAN": 0.46}, "absorbed_light_that_frees_the_carrier_eV": {"HSE06": 3.46, "DD-r²SCAN": 4.17, "HISS": 4.18, "r²SCAN": 2.75}, "doubts_on_the_cross_section": "With the coupling at S_O–Zn_Ga(0) instead, HSE06 gives 5.1e-22 cm².", "direct_multiphonon_cross_section_at_300_K_cm²": {"HSE06": 2.7e-20, "DD-r²SCAN": 4.1e-24, "HISS": 2.1e-23, "r²SCAN": 1.4e-18}, "its_range_among_the_hybrids_in_decades": 3.8, "in_HSE06": {"coupling_eV_per_u½Å": 0.016, "coupling_taken_at": "S_O–Zn_Ga(-1)", "Sommerfeld_factor_at_300_K": 1.0, "coefficient_at_300_K_cm³_per_s": 6e-13, "cross_section_cm²": {"150 K": 2.2e-21, "450 K": 2.3e-19}, "its_activation_energy_near_300_K_eV": 0.13}}, "hole_capture": {"reaction": "S_O–Zn_Ga(-1) + h⁺ → S_O–Zn_Ga(0)", "centre": "attractive", "energy_released_eV": {"HSE06": 1.7, "DD-r²SCAN": 2.43, "HISS": 2.31, "r²SCAN": 1.01}, "barrier_rests_on_an_extended_curve_in": "HSE06, DD-r²SCAN, HISS and r²SCAN", "barrier_on_the_curves_eV": {"r²SCAN": 0.03}, "Marcus's_barrier_eV": {"HSE06": 0.12, "DD-r²SCAN": 0.41, "HISS": 0.31, "r²SCAN": 0.01}, "emitted_light_eV": {"HSE06": 0.75, "DD-r²SCAN": 1.37, "HISS": 1.21, "r²SCAN": 0.27}, "its_width_at_0_K_eV": {"HSE06": 0.44, "DD-r²SCAN": 0.47, "HISS": 0.48}, "absorbed_light_that_frees_the_carrier_eV": {"HSE06": 2.76, "DD-r²SCAN": 3.55, "HISS": 3.48, "r²SCAN": 1.91}, "doubts_on_the_cross_section": "An attractive centre often captures much faster through its hydrogen-like states. A value over 1.1e-14 cm² passes what s-wave scattering allows at 300 K, so it only shows that the capture is very fast.", "direct_multiphonon_cross_section_at_300_K_cm²": {"HSE06": 5.6e-15, "DD-r²SCAN": 1.2e-18, "HISS": 2.6e-17, "r²SCAN": 1.6e-13}, "its_range_among_the_hybrids_in_decades": 3.7, "in_HSE06": {"coupling_eV_per_u½Å": 0.016, "coupling_taken_at": "S_O–Zn_Ga(0)", "Sommerfeld_factor_at_300_K": 28.0, "coefficient_at_300_K_cm³_per_s": 3.4e-08, "cross_section_cm²": {"150 K": 4.3e-15, "450 K": 8.5e-15}, "its_activation_energy_near_300_K_eV": 0.02}}, "agreement_between_methods": {"the_level_lies": {"in the gap's lower half": "HSE06, DD-r²SCAN, HISS and r²SCAN"}, "the_lower_barrier_on_the_curves_is": {"the hole's": "HSE06, DD-r²SCAN, HISS and r²SCAN"}, "the_electron's_capture_is": {"inverted": "HSE06, DD-r²SCAN, HISS and r²SCAN"}, "the_hole's_capture_is": {"inverted": "HSE06, DD-r²SCAN, HISS and r²SCAN"}, "range_of_λ_among_the_hybrids_as_percent_of_its_mean": 11}, "atoms_in_HSE06": {"orbital_that_takes_the_carrier": "By Löwdin's projections at x = 0.5 and one k-point, which can make like atoms differ, it has 63% on S1 (mostly p), and 2% on the half of the atoms that is furthest from the defect.", "bonds_and_near_distances_that_change_most_Å_from_0_to_-1": ["O6–Ga4 2.069 → 1.978", "S1–Zn1 2.310 → 2.227", "O5–Ga3 2.058 → 1.980", "Ga1–S1 2.315 → 2.253", "Ga2–S1 2.317 → 2.256", "O3–Zn1 1.891 → 1.939"], "columns": "atom | place at x = 0, in Å from the defect's middle | move to x = 1, in Å | moments at x = 0 and 1, in μB | Bader charges likewise", "nearest_atoms": ["S1 | 0.44 0.00 1.07 | 0.23 0.00 0.13 | 0.66 0.00 | -0.56 -1.01", "Zn1 | -0.44 0.00 -1.07 | 0.09 0.00 0.28 | 0.03 0.00 | 1.30 1.25", "O1 | -1.31 -1.63 -0.78 | 0.01 0.00 -0.04 | 0.04 0.00 | -1.31 -1.33", "O2 | -1.31 1.63 -0.79 | 0.01 0.00 -0.04 | 0.03 0.00 | -1.31 -1.33", "O3 | 1.23 0.00 -1.95 | -0.02 0.00 0.03 | 0.00 0.00 | -1.33 -1.33", "Ga1 | -0.14 1.65 2.58 | 0.02 -0.03 -0.03 | 0.01 0.00 | 1.96 1.93", "Ga2 | -0.13 -1.65 2.59 | 0.01 0.03 -0.04 | 0.01 0.00 | 1.96 1.93", "O4 | 2.70 -1.51 0.09 | 0.08 -0.04 -0.04 | 0.04 0.00 | -1.33 -1.34", "O5 | 1.80 1.55 3.18 | 0.02 0.05 0.07 | 0.02 0.00 | -1.35 -1.35", "O6 | 1.80 -1.54 3.19 | 0.02 -0.05 0.07 | 0.02 0.00 | -1.35 -1.35", "Ga3 | 1.64 3.05 4.58 | 0.00 0.00 0.02 | 0.00 0.00 | 2.05 2.05", "Ga4 | 1.65 -3.05 4.60 | 0.00 0.01 0.00 | 0.00 0.00 | 2.05 2.05"]}, "curves_in_HSE06": {"columns": "x | Q in u½Å | the cell's energy in eV above its own minimum, of S_O–Zn_Ga(0) | of S_O–Zn_Ga(-1). Brackets mark a point that the curve leaves out, as one charge's electrons are changing their state there or before it, and a dash one that wasn't obtained.", "points": ["-1.84 | -6.26 | 2.616 | 5.797", "-1.38 | -4.67 | 1.413 | 4.102", "-0.92 | -3.12 | 0.611 | 2.708", "-0.45 | -1.54 | 0.146 | 1.585", "0.00 | 0.00 | 0.000 | 0.767", "0.25 | 0.85 | 0.043 | 0.438", "0.50 | 1.70 | 0.168 | 0.198", "0.75 | 2.54 | 0.374 | 0.051", "1.00 | 3.39 | 0.656 | 0.000", "1.42 | 4.81 | (1.247) | 0.150", "1.83 | 6.21 | – | 0.615", "2.23 | 7.58 | – | 1.415", "2.65 | 8.98 | – | 2.616"]}, "host_crystal": {"primitive_cell_Å": ["0.0000 3.0398 0.0000", "-1.3888 0.0000 5.6410", "6.1283 -1.5199 0.0022"], "supercell_matrix": [[-2, -2, -1], [-4, 1, 0], [1, -1, -2]], "nearest_image_Å": 12.6, "means_over_directions_in_r²SCAN": {"optical_permittivity": 3.78, "static_permittivity": 11.0, "mean_longitudinal_optical_phonon_meV": 80}, "masses_of_one_band_and_valley_in_HSE06": {"electron": {"density_of_states": 0.27, "harmonic_mean": 0.27}, "hole": {"density_of_states": 3.7, "harmonic_mean": 3.6}}}, "notes_on_the_results": {"notes_with_values_in_HSE06_unless_they_name_another_method": ["S_O–Zn_Ga(0) is never the lowest charge (a negative U), by at least 0.27 eV: +1 and -1 are equal at 1.97 eV from the valence band's edge, though their lowest states and its own aren't all on one kind of site."]}, "run_times": ["HSE06 relaxation and search for lower electronic states in our DFT code, 3 runs (170 atoms): 21 to 29 s each on one H100.", "HSE06 in our DFT code: both charges' relaxations, the points of both curves, and the searches for lower electronic states (170 atoms): 182 s on one H100.", "HSE06 relaxation of the perfect supercell, and band edges in the primitive cell, in our DFT code (170 atoms): 19 s on one H200.", "HSE06 electron–phonon couplings with the band edges in our DFT code (170 atoms): 163 s on one H100.", "DD-r²SCAN in our DFT code: both charges' relaxations, the points of both curves, and the searches for lower electronic states (170 atoms): 283 s on one H100.", "DD-r²SCAN relaxation of the perfect supercell, and band edges in the primitive cell, in our DFT code (170 atoms): 17 s on one H200.", "HISS in our DFT code: both charges' relaxations, the points of both curves, and the searches for lower electronic states (170 atoms): 265 s on one H100.", "HISS relaxation of the perfect supercell, and band edges in the primitive cell, in our DFT code (170 atoms): 51 s on one H200.", "r²SCAN in our DFT code: both charges' relaxations, the points of both curves, and the searches for lower electronic states (170 atoms): 763 s on 32 vCPUs (Intel Xeon 6975P-C).", "r²SCAN relaxation of the perfect supercell, and band edges in the primitive cell, in our DFT code (170 atoms): 20 s on 32 vCPUs (AMD EPYC)."]}